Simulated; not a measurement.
{"formula": "VOBrCl", "space_group": "C2", "property": "Bader charges", "method": {"name": "r²SCAN+U+rVV10 (U = 1 eV on V), with Bader's analysis of the density", "program": "our DFT code", "known_error": "In our tests on over 100 crystals, our DFT code's and VASP's mean charges of an element differed by 0.01 e in the median, and by about 0.3 e at most, in perchlorates, where our DFT code's match a calculation with all the electrons."}, "notes": ["A Bader charge is not an oxidation state: in a salt it's usually smaller, and in an alloy it also counts how the atoms share the space.", "Our own script averages the atoms' charges, and gives any maximum of the density on a bond between two like atoms of a non-metal or metalloid to those atoms.", "The remaining notes are on the crystal's structure and ground state.", "In our tests on five chlorides and bromides, the gap in r²SCAN with a U was up to 1.5 eV too narrow.", "r²SCAN+U+rVV10 can choose the wrong magnetic order, or give one to a crystal that really has none.", "A U can give moments to a compound with one d electron that really has none, as it does the metal SrVO₃, and VO₂, whose ions really pair."], "structure": {"cell": {"a": 12.783, "b": 3.719, "c": 7.018, "beta": 106.34}, "sites": [["V", "4c", 0.0007, 0, 0.2415], ["O", "4c", 0.0012, 0.4376, 0.243], ["Br", "4c", 0.1423, 0.9263, 0.5745], ["Cl", "4c", 0.1356, 0.9275, 0.0679]], "relaxed_in": "r²SCAN+U+rVV10 (U = 1 eV on V)", "starting_structure": "a calculated one, made by putting other elements into a structure from the Materials Project or the Crystallography Open Database and relaxing it with the learned potential PET-OMat"}, "values": {"mean_charges_e": {"V": 1.96, "O": -0.93, "Br": -0.47, "Cl": -0.56}, "mean_basin_volumes_Å3": {"V": 8.3, "O": 13.8, "Br": 30.8, "Cl": 27.2}}, "ground_state": {"method": "r²SCAN+U+rVV10", "program": "our DFT code", "energy_above_hull_meV_per_atom": 1, "magnetic_order": "antiferromagnetic"}, "run_times": {"this_property": ["Our DFT code, r²SCAN+U+rVV10 single point with Bader charges (16 atoms, 120 k-points, spin-polarised): 48 s on 16 vCPUs (Intel Xeon)."]}}